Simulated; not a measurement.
{"formula": "BaLa2F8", "space_group": "P4/mmm", "property": "effective masses", "method": {"name": "r²SCAN without spin–orbit coupling or phonons, as the bare bands' conductivity masses, averaged over each edge's carriers at 300 K", "program": "The DFT code and BoltzTraP2 26.3.1"}, "notes": ["A carrier's mass is the harmonic mean over directions.", "The distance to the next band is the least at one k-point, among the states within 0.1 eV of the edge.", "A density-of-states mass gives the effective density of states at 300 K, and can lie under the conductivity mass where a band isn't parabolic.", "Values are capped at 50 mₑ. A heavier mass is only rough, and the interpolation's noise can make it far too light.", "The remaining notes are on the crystal's structure and ground state.", "The gap of a halide in r²SCAN is typically 25 to 35% too narrow, by our tests."], "caution": "Some of these results are doubtful; see the notes after them.", "values": {"electron_mass_mₑ": 6.3, "electron_density_of_states_mass_mₑ": 5.3, "effective_density_of_conduction_states_at_300_K_per_cm3": 3e+20, "conduction_bottom_at": "Z", "distance_to_the_next_conduction_band_eV": 0.03, "hole_mass_mₑ": 4.1, "hole_masses_by_direction_mₑ": {"in the ab plane": 2.8, "along c": "over 50"}, "hole_density_of_states_mass_mₑ": 5.4, "effective_density_of_valence_states_at_300_K_per_cm3": 3.1e+20, "valence_top_at": "Γ", "distance_to_the_next_valence_band_eV": 0.17}, "structure": {"cell": {"a": 5.757, "c": 6.302}, "sites": [["Ba", "1a", 0, 0, 0], ["La", "2e", 0, 0.5, 0.5], ["F", "8r", 0.2419, 0.2419, 0.288]], "relaxed_in": "r²SCAN", "starting_structure": "a calculated one from the Alexandria database"}, "ground_state": {"method": "r²SCAN", "program": "dft", "energy_above_hull_meV_per_atom": 102, "magnetic_order": "none"}, "notes_on_the_results": {"notes": ["Holes, whose edge lies at Γ: 2.75 mₑ in the ab plane and 110 along c, with a harmonic mean of 4.08. Their density-of-states mass, with all bands and valleys, is 5.37 mₑ. At the edge's own wavevector, the next band lies 0.20 eV lower. Among the states within 0.1 eV of the edge, that vertical distance falls to about 0.17 eV.", "HSE06 puts the conduction bottom at Γ, so the electrons' masses may differ from these.", "The remaining notes are on the crystal's structure and ground state.", "Another structure of this formula, one built by analogy with a form of BaY₂F₈, in space group C2/m, lies 64 meV per atom below the crystal."], "on_the_method": {"known_error": "We have no test on bands as narrow as its electrons' and holes', whose masses depend strongly on the functional, and whose real carriers often hop as small polarons."}}, "run_times": {"this_property": ["r²SCAN single point with band energies (11 atoms, 48 k-points, bands at 36 k-points): 8 s on 4 vCPUs (AMD EPYC).", "r²SCAN single point with band energies, 3 runs (11 atoms, 48 k-points): from 8 s (bands at 158 k-points) to 15 s (bands at 320 k-points) on 16 vCPUs (AMD EPYC), summing to 35 s.", "BoltzTraP2, band interpolation and Boltzmann transport (11 atoms, 19 bands, 162 irreducible k-points): 9 s on 4 vCPUs (AMD EPYC).", "Together these used 10 vCPU-minutes."]}}